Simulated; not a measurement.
{"formula": "La2MgH8", "space_group": "Immm", "property": "effective masses", "method": {"name": "r²SCAN without spin–orbit coupling or phonons, as the bare bands' conductivity masses, averaged over each edge's carriers at 300 K", "program": "The DFT code and BoltzTraP2 26.3.1", "known_error": "In our tests against HSE06 with spin–orbit coupling, r²SCAN's mean masses were 8% off for the electrons of 12 semiconductors and 13% off for the holes of nine, which were mostly too light."}, "notes": ["A carrier's mass is the harmonic mean over directions.", "The distance to the next band is the least at one k-point, among the states within 0.1 eV of the edge.", "Coordinates of k are in the reciprocal axes of the conventional cell.", "The remaining notes are on the crystal's structure and ground state.", "The gap in r²SCAN is typically 20 to 30% too narrow, by our tests."], "structure": {"cell": {"a": 4.007, "b": 5.032, "c": 11.618}, "sites": [["La", "4i", 0, 0, 0.3294], ["Mg", "2a", 0, 0, 0], ["H", "4h", 0, 0.2534, 0.5], ["H", "4j", 0.5, 0, 0.2059], ["H", "8l", 0, 0.2483, 0.1324]], "relaxed_in": "r²SCAN", "starting_structure": "a calculated one from the Alexandria database"}, "values": {"electron_mass_mₑ": 0.53, "electron_masses_by_direction_mₑ": {"along c": 0.38, "along b": 0.67, "along a": 0.69}, "electron_density_of_states_mass_mₑ": 0.86, "effective_density_of_conduction_states_at_300_K_per_cm3": 2e+19, "conduction_bottom_at": "near k = (0.34, 0, 1)", "distance_to_the_next_conduction_band_eV": 1.18, "hole_mass_mₑ": 0.42, "hole_masses_by_direction_mₑ": {"along c": 0.4, "along a": 0.42, "along b": 0.46}, "hole_density_of_states_mass_mₑ": 0.43, "effective_density_of_valence_states_at_300_K_per_cm3": 7e+18, "valence_top_at": "Γ", "distance_to_the_next_valence_band_eV": 0.68}, "ground_state": {"method": "r²SCAN", "program": "dft", "energy_above_hull_meV_per_atom": 19, "magnetic_order": "none"}, "run_times": {"this_property": ["r²SCAN single point with band energies, 2 runs (11 atoms, 72 k-points): 9 s (bands at 41 k-points) and 16 s (bands at 93 k-points) on 4 vCPUs (Intel Xeon).", "r²SCAN single point with band energies, 4 runs (11 atoms, 72 k-points): from 5 s (bands at 296 k-points) to 6 s (bands at 320 k-points) on 16 vCPUs (AMD EPYC), summing to 22 s.", "BoltzTraP2, band interpolation and Boltzmann transport (11 atoms, 2 bands, 645 irreducible k-points): 36 s on 4 vCPUs (AMD EPYC).", "Together these used 9.9 vCPU-minutes."]}}